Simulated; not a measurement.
{"formula": "Cu2Te2O5Br2", "space_group": "P-4", "property": "electric field gradients and quadrupole couplings", "method": {"name": "r²SCAN+U (U = 3 eV on Cu)", "program": "dft", "known_error": "In our tests on 74 crystals, none a known magnet or with a U, 83 quadrupole couplings lay typically 10% from the measured ones, but small ones can be far off, and in four salts with nearly degenerate d orbitals Fe's Mössbauer splittings were mostly 1.6 to 3 times too large."}, "notes": ["The gradients are for atoms at rest. Vzz is the tensor's principal value of largest size. A coupling is the size of eQVzz/h, for the isotope's tabulated quadrupole moment Q (Stone, IAEA, INDC(NDS)-0833, 2021). A site's number counts its element's sites in the structure's order.", "Spin–orbit coupling is left out, which can move the gradients at and beside Te. In our tests it moved some heavy elements' by next to nothing, and Bi's in Bi₂Se₃ by over half.", "The gradients are those of the magnetic state, whose order, uneven filling of the orbitals or slight distortion can give a site a gradient or an asymmetry that the structure's symmetry forbids. Where it makes a site's atoms differ, the largest is given. An NQR line leaves out the hyperfine field of that order, which would split it.", "The remaining notes are on the crystal's structure and ground state.", "In our tests on ten oxides and oxychlorides of divalent Cu, the gap in r²SCAN with a U missed measured ones by 0.4 eV on average, and was from 1.0 too narrow to 0.4 too wide.", "r²SCAN+U can choose the wrong magnetic order, or give one to a crystal that really has none."], "caution": "The crystal's structure or ground state is in some doubt; see the notes after the results.", "structure": {"cell": {"a": 7.913, "c": 6.376}, "sites": [["Cu", "4h", 0.0341, 0.2189, 0.153], ["Te", "4h", 0.1347, 0.3178, 0.6345], ["Br", "4h", 0.2615, 0.4145, 0.1812], ["O", "2g", 0, 0.5, 0.7514], ["O", "4h", 0.0338, 0.746, 0.4417], ["O", "4h", 0.0638, 0.1687, 0.8548]], "relaxed_in": "r²SCAN+U (U = 3 eV on Cu)", "starting_structure": "a measured one from the Crystallography Open Database"}, "values": {"sites": {"Cu": {"Vzz_1e21_V_per_m2": -12.5, "asymmetry": 0.26, "isotope": "63Cu", "quadrupole_coupling_size_MHz": 66.8, "highest_NQR_line_MHz": 33.8}, "Te": {"Vzz_1e21_V_per_m2": -45.9, "asymmetry": 0.47}, "Br": {"Vzz_1e21_V_per_m2": 24.6, "asymmetry": 0.42, "isotope": "79Br", "quadrupole_coupling_size_MHz": 184, "highest_NQR_line_MHz": 94.6}, "O1": {"Vzz_1e21_V_per_m2": 13.2, "asymmetry": 0.5, "isotope": "17O", "quadrupole_coupling_size_MHz": 8.19, "highest_NQR_line_MHz": 2.35}, "O2": {"Vzz_1e21_V_per_m2": 11.7, "asymmetry": 0.75, "isotope": "17O", "quadrupole_coupling_size_MHz": 7.23, "highest_NQR_line_MHz": 1.99}, "O3": {"Vzz_1e21_V_per_m2": 9.29, "asymmetry": 0.53, "isotope": "17O", "quadrupole_coupling_size_MHz": 5.75, "highest_NQR_line_MHz": 1.64}}}, "ground_state": {"method": "r²SCAN+U", "program": "dft", "energy_above_hull_meV_per_atom": 0, "magnetic_order": "antiferromagnetic"}, "notes_on_the_results": {"notes": ["By Löwdin's projections, Cu's d orbitals hold 9.32 electrons, and dxy + dx²−y² − (dxz + dyz)/2 − dz² is −0.60, with z along the axis of Vzz. These counts move charge from anions to cations, so they compare only between sites with like neighbours, and to about 0.03 electron. A positive imbalance makes Vzz more positive, but uneven p orbitals, which aren't counted, often outweigh it.", "The remaining notes are on the crystal's structure and ground state.", "The electrons with a U may settle in several states, and this is the lowest that a search found in this cell."]}, "run_times": {"this_property": ["r²SCAN+U single point with electric field gradients (44 atoms, 64 k-points, spin-polarised): 2.5 min on 16 vCPUs (AMD EPYC).", "r²SCAN+U single point (44 atoms, 64 k-points, spin-polarised): 3.1 min on 16 vCPUs (AMD EPYC).", "Together these used 90 vCPU-minutes."]}}